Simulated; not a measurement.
{"formula": "Y2FeSi", "space_group": "Amm2", "property": "band gap", "method": {"name": "HSE06, without phonons or spin–orbit coupling", "program": "dft", "known_error": "In our tests HSE06 closed several narrow gaps, of up to 0.3 eV, and an optical one of 0.75 eV. A zero can also be false where the real crystal has a lower symmetry."}, "notes": ["The remaining notes are on the crystal's structure and ground state.", "r²SCAN puts the magnetic metals Cr, Fe and Co too low in energy beside many of their compounds, so one that has been made can seem unstable, most of all where that element is among its competing phases.", "r²SCAN can give a metal moments that are too large, or that the real one lacks, and can choose the wrong order."], "values": {"band_gap_eV": 0.0}, "structure": {"cell": {"a": 4.071, "b": 4.027, "c": 10.883}, "sites": [["Y", "2a", 0, 0, 0], ["Y", "2b", 0.5, 0, 0.2854], ["Fe", "2a", 0, 0, 0.7037], ["Si", "2b", 0.5, 0, 0.5761]], "relaxed_in": "r²SCAN", "starting_structure": "a calculated one from the Alexandria database"}, "ground_state": {"method": "r²SCAN", "program": "dft", "energy_above_hull_meV_per_atom": 100, "band_gap_eV": 0.0, "magnetic_order": "ferromagnetic"}, "notes_on_the_results": {"notes": ["The valence and conduction bands overlap, by at least 0.55 eV.", "Neither spin has a gap at the Fermi level in HSE06."]}, "run_times": {"this_property": ["HSE06 single point with band energies (4 atoms, 300 k-points, bands at 9 k-points, spin-polarised): 34 s on 16 vCPUs (AMD EPYC).", "HSE06 single point (4 atoms, 300 k-points, spin-polarised): 26 s on 16 vCPUs (AMD EPYC).", "Together these used 16 vCPU-minutes."]}}